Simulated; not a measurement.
{"formula": "NbMnIrAl", "space_group": "F-43m", "property": "relaxed structure and formation energy", "method": {"name": "r²SCAN", "program": "dft", "known_error": "On alloys and other crystals with few anions or none in our tests, it missed measured formation enthalpies by 0.05 eV per atom and volumes by 1.5% on average. Its competing phases and elements may have used any of our builds. Put on one zero, their energies agreed within 0.13 meV per atom in nine of ten, but about one magnetic run in fifty ended in another state."}, "notes": ["A learned potential took the relaxation's first steps, and DFT finished it. No distortion of lower symmetry was looked for, except any that an order of spins or orbitals brings, so the crystal may be unstable against one.", "The values with spin–orbit coupling rest on a further run, with no atom moved. All the others leave it out.", "The hull is built from a list of measured and predicted phases of these elements, in the same method. Most of those were relaxed by a learned potential and then loosely by DFT, which in a few left the potential's cell as it was.", "In our tests the cohesive energies of 22 transition metals missed by 0.4 eV per atom on average, and a compound carries its elements' errors in proportion.", "Our list of phases has no other structure of this formula, so none was compared."], "caution": "Some of these results are doubtful; see the notes after them.", "values": {"formation_energy_eV_per_atom": -0.542, "energy_above_hull_meV_per_atom": 56, "cohesive_energy_eV_per_atom": 5.64, "band_gap_eV": 0.0, "states_at_fermi_level_per_eV_per_atom": 0.02, "unenhanced_sommerfeld_coefficient_mJ_per_K2_per_mol_of_atoms": 0.05, "density_g_per_cm3": 10.81, "volume_Å3_per_atom": 14.1, "magnetic_order": "none", "formation_energy_with_spin_orbit_eV_per_atom": -0.54, "band_gap_with_spin_orbit_eV": 0.0, "states_at_fermi_level_with_spin_orbit_per_eV_per_atom": 0.02, "dimensions_of_bonding": 3, "is_polar": false, "nearest_neighbours_Å": {"Mn–Al": 2.64, "Nb–Ir": 2.64, "Nb–Mn": 2.64}, "neighbours": {"Nb": "4 Mn at 2.64 Å, 4 Ir at 2.64 Å and 6 Al at 3.04 Å", "Mn": "4 Al at 2.64 Å, 4 Nb at 2.64 Å and 6 Ir at 3.04 Å", "Ir": "4 Nb at 2.64 Å, 4 Al at 2.64 Å and 6 Mn at 3.04 Å", "Al": "4 Mn at 2.64 Å, 4 Ir at 2.64 Å and 6 Nb at 3.04 Å"}, "lowest_mixture_of_other_formulas": [{"formula": "MnIr2Al4", "space_group": "R-3m", "share_of_atoms": 0.318, "formation_energy_eV_per_atom": -0.848, "structure_is_from": "Alexandria"}, {"formula": "Mn3Ir", "space_group": "Pm-3m", "share_of_atoms": 0.273, "formation_energy_eV_per_atom": -0.363, "structure_is_by_analogy": true}, {"formula": "Nb3Ir", "space_group": "Pm-3n", "share_of_atoms": 0.273, "formation_energy_eV_per_atom": -0.487, "structure_is_from": "the Materials Project"}, {"formula": "Nb2IrAl3", "space_group": "P6_3/mmc", "share_of_atoms": 0.136, "formation_energy_eV_per_atom": -0.703, "structure_is_from": "the Materials Project"}], "energy_above_that_mixture_meV_per_atom": 56}, "structure": {"cell": {"a": 6.087}, "sites": [["Nb", "4a", 0, 0, 0], ["Mn", "4c", 0.25, 0.25, 0.25], ["Ir", "4d", 0.75, 0.75, 0.75], ["Al", "4b", 0.5, 0.5, 0.5]], "relaxed_in": "r²SCAN", "before_relaxation": {"source": "a calculated one from the Open Quantum Materials Database", "space_group": "F-43m", "cell": {"a": 6.119}, "sites": [["Nb", "4a", 0, 0, 0], ["Mn", "4c", 0.25, 0.25, 0.25], ["Ir", "4d", 0.75, 0.75, 0.75], ["Al", "4b", 0.5, 0.5, 0.5]]}}, "notes_on_the_results": {"notes": ["The states at the Fermi level are averaged over about 0.1 eV. Its bands overlap so little that this average may be what gives it most of them, so they and the Sommerfeld coefficient are only rough.", "The formation energy is relative to bcc Nb, antiferromagnetic δ-Mn (lower in r²SCAN than its usual form), fcc Ir and fcc Al.", "This is the lowest state found from five collinear starts. With the two compared states relaxed and with the full k-points, the best magnetic state is antiferromagnetic, with moments of up to 3.4 μB, and lies 87 meV per Mn higher.", "Any gap is under 0.05 eV, as the valence and conduction bands touch or nearly do.", "With spin–orbit coupling it has no gap, as the valence and conduction bands overlap by at least 0.04 eV. Without it there is none, as they overlap by at least 0.02 eV. The two overlaps come from different k-points, so a change in them needn't all be the coupling's.", "Its bands, in r²SCAN, touch or overlap only slightly, and that functional can close a real gap."]}, "run_times": {"relaxation_and_ground_state": ["The learned potential PET-OMat, first guess at the structure, which DFT may not use (4 atoms): 9 s on 4 vCPUs (AMD EPYC).", "r²SCAN single point, 7 runs: from 7 s (4 atoms, 6×6×6 k-mesh, spin-polarised) to 32 s (8 atoms, 720 k-points, spin-polarised) on 4 vCPUs (AMD EPYC), summing to 92 s.", "r²SCAN relaxation, 2 runs (4 atoms, 4 steps): 10 s (9×9×9 k-mesh) and 18 s (16×16×16 k-mesh) on 4 vCPUs (AMD EPYC).", "r²SCAN relaxation (8 atoms, 294 k-points, spin-polarised, 5 steps): 13 s on 16 vCPUs (AMD EPYC).", "r²SCAN single point (4 atoms, 8×8×8 k-mesh, spin-polarised, light settings): 9 s on 4 vCPUs (AMD EPYC).", "r²SCAN single point with band energies, 3 runs (4 atoms, 9×9×9 k-mesh): from 6 s (bands at 5 k-points) to 11 s (bands at 413 k-points) on 4 vCPUs (AMD EPYC), summing to 26 s.", "r²SCAN single point with density of states (4 atoms, 14×14×14 k-mesh): 10 s on 4 vCPUs (AMD EPYC).", "r²SCAN+SOC single point with density of states (4 atoms, 14×14×14 k-mesh): 18 s on 16 vCPUs (AMD EPYC).", "r²SCAN+SOC single point with band energies (4 atoms, 14×14×14 k-mesh, bands at 8 k-points): 24 s on 4 vCPUs (AMD EPYC).", "Together these used 21 vCPU-minutes."]}}